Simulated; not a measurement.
{"formula": "Sc3MgAu2", "space_group": "Pmc2_1", "property": "orbital make-up of the electronic states", "method": {"name": "r²SCAN, with Löwdin's projections of the states", "program": "our DFT code", "known_error": "In our tests on 61 crystals, our DFT code and VASP agreed within 0.05 eV on a centre and 1 point on a share nine times in ten, but another choice of orbitals often changes a share by 10 to 60% of itself, and typically moves a centre by 0.1 eV, or by 0.3 for an early metal's d and 0.7 for a metal's p."}, "notes": ["Our DFT code projects the states on free atoms' orbitals, made orthogonal by Löwdin's method, and our own script averages over energy, so counts and shares are approximate.", "A shell's centre is the mean energy of the middle 80% of its filled states, over all its element's atoms, and its marks are the means around their 10% and 90% points. Its count includes its share of the bonds, so a formally empty shell has one too.", "Energies are from the Fermi level, and states are counted down to −12 eV, or −17 for Sc 3d. A shell may have gaps between its marks, so its centre is a mean and needn't be a level. Weight in a distant band can pull a mark far out, and the centre too.", "Densities of states are of both spins, and are converged to about 5%, except beside narrow peaks and in dips. Those at the Fermi level are averaged over about 0.1 eV, so beside a steep edge they take in its tail.", "The rest of the states lies in shells that aren't named, such as most elements' outer s, or in no orbital, as between the atoms. Most metals' empty p shells aren't projected on, so their neighbours' counts and shares take in part of that weight.", "The d shell of Sc is wide enough to take in part of the neighbours' states, so its weight in the filled states and at the Fermi level can be too high.", "These states are calculated without spin–orbit coupling, which would split Au 5d."], "structure": {"cell": {"a": 4.634, "b": 8.4, "c": 6.41}, "sites": [["Sc", "2a", 0, 0.0579, 0], ["Sc", "2a", 0, 0.3276, 0.3519], ["Sc", "2b", 0.5, 0.1812, 0.68], ["Mg", "2b", 0.5, 0.4413, 0.0447], ["Au", "2a", 0, 0.3483, 0.7744], ["Au", "2b", 0.5, 0.1414, 0.2601]], "relaxed_in": "r²SCAN", "starting_structure": "a calculated one from the Alexandria database"}, "values": {"filled_shells": {"Sc 3d": {"electrons_per_atom": 1.9, "centre_eV": -1.75, "lower_mark_eV": -5.4, "upper_mark_eV": -0.2}, "Au 5d": {"electrons_per_atom": 9.5, "centre_eV": -5.32, "lower_mark_eV": -5.7, "upper_mark_eV": -4.9}}, "states_at_the_fermi_level_per_eV_per_atom": 0.63, "mean_states_per_eV_per_atom_in_ranges_from_the_fermi_level": {"−1.5 to 0 eV": 0.63, "−0.3 to 0 eV": 0.57, "0 to 0.3 eV": 0.55, "0 to 1.5 eV": 0.89}, "shares_at_the_fermi_level_percent": {"Sc 3d": 68, "Au 5d": 3, "the rest": 29}, "states_at_the_fermi_level_per_eV_per_atom_of_its_element": {"Sc 3d": 0.85, "Au 5d": 0.054}}, "ground_state": {"method": "r²SCAN", "program": "our DFT code", "energy_above_hull_meV_per_atom": 18, "magnetic_order": "none"}, "notes_on_the_results": {"notes": ["Within 1.5 eV of the Fermi level the density of states, per eV and atom and averaged over about 0.1 eV, is highest (1.56) at +0.95 eV. Within 1.5 eV of the Fermi level it is lowest (0.33) at −1.25 eV."]}, "run_times": {"this_property": ["Our DFT code, r²SCAN single point with density of states (12 atoms, 240 k-points, 1,120-point k-mesh for the density of states): 80 s on 16 vCPUs (AMD EPYC)."]}}